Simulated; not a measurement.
{"formula": "K3SbS4", "space_group": "Cmc2_1", "property": "the optical frequencies, with the atoms that move in each", "method": {"name": "lattice dynamics at Γ, starting from the crystal as relaxed in rev-vdW-DF2", "program": "VASP 6.6.1", "run_in": "rev-vdW-DF2", "as_run": ["VASP calculated the vibrations at Γ from displacements in rev-vdW-DF2, for the relaxed crystal."], "in_general": "The harmonic frequencies at the zone centre of the primitive cell are calculated in the ground state's own method and magnetic order, for a metal or an insulator. They leave out the longitudinal shift, anharmonicity and the rest of the zone, so they can't show that a crystal is stable. Against 15 or more crystals' measurements, r²SCAN's and HSE06's highest frequency was typically 2 or 3% off, more if soft. Our DFT code gives the force constants, or VASP the forces on displaced atoms, from which our own scripts take them. The scripts impose the crystal's symmetry and the acoustic sum rule, and find the modes."}, "notes": ["VASP calculated the vibrations at Γ from displacements in rev-vdW-DF2, for the relaxed crystal."], "values": {"lowest_optical_vibration_at_Γ_in_cm⁻¹": 20, "highest_vibration_at_Γ_without_the_longitudinal_shift_in_cm⁻¹": 356}, "structure": {"cell": {"a": 10.62, "b": 11.239, "c": 7.661}, "sites": [["K", "4a", 0, 0.2042, 0], ["K", "8b", 0.2245, 0.4711, 0.009], ["Sb", "4a", 0, 0.2547, 0.5008], ["S", "4a", 0, 0.0682, 0.3531], ["S", "4a", 0, 0.4123, 0.2933], ["S", "8b", 0.1821, 0.2697, 0.679]], "relaxed_in": "rev-vdW-DF2", "starting_structure": "a measured one from the Crystallography Open Database"}, "notes_on_the_results": {"notes": ["Optical vibrations at Γ in cm⁻¹, each with the element that has the largest share of its kinetic energy: 20 (74% K), 46 (52% K), 50 (80% K), 56 (45% Sb), 60 (45% Sb), 60 (47% K), 66 (81% K), 83 (71% K), 83 (55% K), 84 (78% K), 85 (56% K), 93 (57% K), 105 (82% K), 114 (87% K), 115 (82% K), 129 (48% K), 130 (48% K), 130 (81% S), 134 (64% K), 138 (54% S), 142 (55% S), 146 (57% S), 146 (87% K), 147 (80% K), 150 (77% K), 151 (60% S), 154 (51% S), 172 (96% S), 172 (93% S), 173 (99% S), 174 (93% S), 189 (70% S), 190 (71% S), 191 (71% S), 191 (85% S), 194 (77% S), 195 (78% S), 330 (98% S), 330 (99% S), 341 (77% S), 345 (76% S), 348 (76% S), 350 (72% S), 353 (73% S), 356 (72% S). In a polar crystal these are the transverse frequencies.", "Each element's frequency in cm⁻¹, if one of its atoms moved in every primitive cell, all in step, with the other atoms held, as a root mean square over sites and directions: K 116, Sb 195 and S 219. The root mean square of all the frequencies at Γ, with the three acoustic ones as zero, is 184 cm⁻¹."]}, "run_times": {"this_calculation": ["VASP, rev-vdW-DF2 forces in one displaced cell for Γ phonons, 28 runs (16 atoms, 32 k-points): 3.7 to 10 min each on 16 vCPUs, summing to 2.8 h."]}}